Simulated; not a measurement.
{"formula": "Cu3Te2Se", "space_group": "Imm2", "property": "relaxed structure and formation energy", "method": {"name": "r²SCAN", "program": "dft", "known_error": "On compounds other than oxides and halides in our tests, it missed measured formation enthalpies by 0.06 eV per atom and volumes by 1.6% on average. Its competing phases and elements may have used one too. Put on one zero, their energies agreed within 0.13 meV per atom in nine of ten, but about one magnetic run in fifty ended in another state."}, "notes": ["A learned potential took the relaxation's first steps, and DFT finished it. No distortion of lower symmetry was looked for, except any that an order of spins or orbitals brings, so the crystal may be unstable against one.", "The values with spin–orbit coupling rest on a further run, with no atom moved. All the others leave it out.", "The hull is built from a list of measured and predicted phases of these elements, in the same method. Most of those were relaxed by a learned potential and then loosely by DFT, which in a few left the potential's cell as it was.", "In our tests the cohesive energies of 22 transition metals missed by 0.4 eV per atom on average, and a compound carries its elements' errors in proportion.", "The states at the Fermi level are averaged over about 0.1 eV.", "A label such as Cu1 counts that element's sites, in the structure's order.", "The formation energy is relative to fcc Cu, trigonal Te and trigonal Se."], "structure": {"cell": {"a": 3.927, "b": 11.968, "c": 5.914}, "sites": [["Cu", "2a", 0, 0, 0], ["Cu", "4d", 0, 0.343, 0.0422], ["Te", "4d", 0, 0.1641, 0.2723], ["Se", "2b", 0, 0.5, 0.2804]], "relaxed_in": "r²SCAN", "before_relaxation": {"source": "a calculated one from the Alexandria database", "space_group": "Imm2", "cell": {"a": 3.979, "b": 12.12, "c": 5.92}, "sites": [["Cu", "2a", 0, 0, 0], ["Cu", "4d", 0, 0.3428, 0.0425], ["Te", "4d", 0, 0.1643, 0.2721], ["Se", "2b", 0, 0.5, 0.2806]]}}, "values": {"formation_energy_eV_per_atom": -0.101, "energy_above_hull_meV_per_atom": 28, "cohesive_energy_eV_per_atom": 3.23, "band_gap_eV": 0.0, "states_at_fermi_level_per_eV_per_atom": 0.71, "unenhanced_sommerfeld_coefficient_mJ_per_K2_per_mol_of_atoms": 1.68, "density_g_per_cm3": 6.27, "volume_Å3_per_atom": 23.17, "magnetic_order": "none", "formation_energy_with_spin_orbit_eV_per_atom": -0.099, "band_gap_with_spin_orbit_eV": 0.0, "states_at_fermi_level_with_spin_orbit_per_eV_per_atom": 0.71, "dimensions_of_bonding": 3, "is_polar": true, "nearest_neighbours_Å": {"Cu–Se": 2.35, "Cu–Te": 2.53}, "neighbours": {"Cu1": "2 Se at 2.35 Å and 2 Te at 2.54 Å [CuSe₂Te₂ tetrahedron, angles 101 to 113°]", "Cu2": "1 Se at 2.35 Å and 3 Te (2 at 2.53 and 1 at 2.54 Å) [CuSeTe₃ tetrahedron, angles 102 to 114°]", "Te": "4 Cu (2 at 2.53 and 2 at 2.54 Å)", "Se": "4 Cu at 2.35 Å"}, "shortest_distances_of_other_pairs_Å": {"Cu–Cu": 3.76}, "lowest_mixture_of_other_formulas": [{"formula": "CuTe", "space_group": "C2/m", "share_of_atoms": 0.667, "formation_energy_eV_per_atom": -0.091, "structure_is_from": "our own calculations"}, {"formula": "CuSe", "space_group": "P-3m1", "share_of_atoms": 0.333, "formation_energy_eV_per_atom": -0.203, "structure_is_from": "our own calculations"}], "energy_above_that_mixture_meV_per_atom": 28}, "notes_on_the_results": {"notes": ["Through its 2 Te and 2 Se, Cu1 shares corners with 12 Cu (Cu–Se/Te–Cu 108 to 113°). Through its 3 Te and 1 Se, Cu2 shares corners with 12 Cu (Cu–Se/Te–Cu 102 to 112°).", "Another structure of this formula, one built by analogy with a form of Cu₃Te₂S, in space group Cmcm, lies 22 meV per atom below the crystal. That structure has a formation energy of −0.123 eV per atom and 22.6 Å³ per atom, and is listed with 12 atoms in its primitive cell. On its own mesh of k-points, that structure's gap is zero in r²SCAN.", "The CuTe in the mixture lies 12 meV per atom below a measured form, which is in space group Pmmn (COD 1526237).", "The relaxed crystal is itself among the listed phases, one from Alexandria.", "No lower state came from starting with parallel or opposed spins."]}, "run_times": {"relaxation_and_ground_state": ["The learned potential PET-MAD, first guess at the structure, which DFT may not use (6 atoms): 10 s on 4 vCPUs (Intel Xeon).", "r²SCAN single point, 13 runs: from 8 s (6 atoms, 240 k-points, light settings) to 53 s (6 atoms, 648 k-points) on 4 vCPUs, summing to 4.2 min.", "r²SCAN single point, 2 runs (12 atoms, spin-polarised, light settings): 11 s (150 k-points) and 14 s (144 k-points) on 16 vCPUs.", "r²SCAN relaxation (6 atoms, 320 k-points, 7 steps): 44 s on 4 vCPUs (Intel Xeon 6975P-C).", "r²SCAN single point with band energies (6 atoms, 320 k-points, bands at 249 k-points): 14 s on 16 vCPUs (AMD EPYC).", "r²SCAN single point with density of states (6 atoms, 135 k-points, 1,080-point k-mesh for the density of states): 21 s on 4 vCPUs (Intel Xeon 6975P-C).", "r²SCAN+SOC single point with density of states (6 atoms, 135 k-points, 1,080-point k-mesh for the density of states): 83 s on 4 vCPUs (AMD EPYC 9R14).", "Together these used 38 vCPU-minutes."]}}